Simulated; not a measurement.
{"formula": "Sc0.5Ti0.5N", "space_group": "Fm-3m", "property": "random alloy", "of": {"alloy": "Sc1-xTixN", "x": 0.5}, "method": {"name": "r²SCAN on a special quasirandom cell of 60 atoms, at 0 K and without the entropy of mixing", "program": "The DFT code, and icet 4.0 for the arrangement", "known_error": "We have no test on such alloys, and in our tests on six alloys of two metals, the mixing energy missed the measured or fitted one by 17 meV per atom on average, and by 48 in Cu–Au."}, "notes": ["Sc and Ti differ by an odd number of valence electrons. The cell has no spin and no defect to compensate that, where a real alloy may trap or compensate its carriers.", "Neither end member was found to have moments, and the cell was calculated without spin.", "The distances are means over each shared site's 6 nearest atoms.", "The formation energy is relative to hcp Sc (ferromagnetic in r²SCAN, unlike the real metal; the moments lower it by about 40 meV per atom), ω-Ti (lower in r²SCAN than its usual form) and N₂ molecules."], "caution": "Some of these results are doubtful; see the notes after them.", "values": {"mixing_energy_meV_per_atom": 9.9, "interaction_parameter_eV_per_shared_site": 0.079, "formation_energy_eV_per_atom": -2.051, "density_g_per_cm3": 4.86, "volume_Å3_per_atom": 10.33, "volume_above_vegards_law_percent": -0.7, "mean_nearest_neighbour_distances_Å": {"Sc–N": 2.2, "Ti–N": 2.15}}, "structure": {"cell": {"a": 4.355}, "sites": [[{"Sc": 0.5, "Ti": 0.5}, "4a", 0, 0, 0], ["N", "4b", 0.5, 0.5, 0.5]], "relaxed_in": "r²SCAN", "starting_structure": "one between the relaxed ScN and TiN, both begun in the structure of ScN, which is a measured one from the Crystallography Open Database"}, "ground_state": {"method": "r²SCAN", "program": "dft", "energy_above_hull_meV_per_atom": 14}, "notes_on_the_results": {"notes": ["The cell has no gap in r²SCAN, so HSE06 wasn't run.", "Among measured and predicted phases the hull is of ScTiN2 (R-3m), and lies 4 meV per atom below the end members in this structure, from which the mixing energy is taken.", "The mixing energy takes the end members on the cell's own k-points, and would be 9.5 meV per atom with them on their usual meshes. In our tests on small cells of metals, the k-points left errors of up to 4 meV per atom in the mixing energy.", "The structure is the supercell's average, in ScN's symmetry, and the atoms lie up to 0.09 Å from its sites. A learned potential took the relaxation's first steps, and DFT finished it.", "The crystal lies 14 meV per atom above another structure of this formula, one from Alexandria in space group R-3m. That structure has a formation energy of −2.065 eV per atom and 10.3 Å³ per atom, and is listed with 4 atoms in its primitive cell. On its own mesh of k-points, that structure's gap is zero in r²SCAN."]}, "run_times": {"this_property": ["r²SCAN single point, 11 runs (2 atoms): from 1 s (7×7×7 k-mesh, spin-polarised) to 21 s (5,400 k-points) on 4 vCPUs, summing to 53 s.", "r²SCAN single point (60 atoms, 180 k-points): 8.9 min on 16 vCPUs (AMD EPYC).", "r²SCAN relaxation, 3 runs (2 atoms): from 2 s (9×9×9 k-mesh, 4 steps) to 6 s (22×22×22 k-mesh, 3 steps) on 4 vCPUs, summing to 13 s.", "r²SCAN relaxation (60 atoms, 80 k-points, 6 steps): 23 min on 16 vCPUs (AMD EPYC).", "r²SCAN single point with band energies, 3 runs (2 atoms): from 1 s (10×10×10 k-mesh, bands at 12 k-points) to 2 s (13×13×13 k-mesh, bands at 332 k-points) on 4 vCPUs (Intel Xeon), summing to 5 s.", "The learned potential PET-MAD, first guess at the structure, which DFT may not use (2 atoms): 11 s on 4 vCPUs (AMD EPYC).", "The learned potential PET-MAD, relaxations of the shaken end members, with the choice of their supercell (60 atoms): 31 s on 4 vCPUs (AMD EPYC).", "icet and the learned potential PET-MAD, search for a special quasirandom structure, and its relaxation to start DFT from (60 atoms): 26 s on 4 vCPUs (AMD EPYC).", "Together these used 8.7 vCPU-hours.", "Its runs, timed or not, include those on its pure end members."]}}